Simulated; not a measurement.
{"formula": "LaHfBi3", "space_group": "Pbcm", "property": "plasma frequency and Fermi velocity", "method": {"name": "r²SCAN+rVV10", "program": "The DFT code and BoltzTraP2 26.3.1", "known_error": "In our tests on 28 metals, its plasma frequencies missed the measured ones by 13% in the median and were mostly too high, most of all in the magnets Fe and FeSn, at 1.7 and 2.6 times the measured."}, "notes": ["BoltzTraP2 interpolated the bands from 2842 irreducible k-points. The sums over the Fermi surface are at 300 K, without spin–orbit coupling. The plasma frequency is Drude's, unscreened. All electrons are taken to have one mean free path λ, which isn't calculated. Correlations that make electrons heavier are left out."], "values": {"plasma_frequency_eV": 3.72, "rms_fermi_velocity_1e5_m_per_s": 6.55, "resistivity_times_mean_free_path_1e-16_ohm_m2": 26.6, "lowest_plasma_frequency_eV": 1.0, "highest_plasma_frequency_eV": 4.83, "resistivity_times_mean_free_path_along_best_axis_1e-16_ohm_m2": 17.3, "resistivity_times_mean_free_path_along_worst_axis_1e-16_ohm_m2": 211}, "structure": {"cell": {"a": 13.94, "b": 6.648, "c": 6.496}, "sites": [["La", "4d", 0.1842, 0.0114, 0.25], ["Hf", "4c", 0.5886, 0.25, 0], ["Bi", "4c", 0.9971, 0.25, 0], ["Bi", "4d", 0.2652, 0.5198, 0.25], ["Bi", "4d", 0.4223, 0.1154, 0.25]], "relaxed_in": "r²SCAN+rVV10", "starting_structure": "a calculated one from the Alexandria database"}, "ground_state": {"method": "r²SCAN+rVV10", "program": "dft", "energy_above_hull_meV_per_atom": 23, "magnetic_order": "none"}, "notes_on_the_results": {"notes": ["The plasma frequency is 4.83 eV along c, 4.14 along b and 1.00 along a, with a root mean square of 3.72. On their own k-mesh, these sums have 0.37 states per eV and atom at the Fermi level.", "The resistivity times λ is 17.3 × 10⁻¹⁶ Ω m² along c, 19.9 along b and 211 along a, with a harmonic mean of 26.6."]}, "run_times": {"this_property": ["r²SCAN+rVV10 single point with band energies, 13 runs (20 atoms, 72 k-points): from 40 s (bands at 36 k-points) to 6.2 min (bands at 1,105 k-points) on 16 vCPUs (Intel Xeon), summing to 48 min.", "BoltzTraP2, band interpolation and Boltzmann transport, 6 runs (20 atoms, 8 bands): from 2 s (36 irreducible k-points) to 45 s (2,842 irreducible k-points) on 4 vCPUs (AMD EPYC), summing to 65 s.", "Together these used 13 vCPU-hours."]}}